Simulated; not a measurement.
{"formula": "Sr8Mn2PtN8", "space_group": "C2/m", "property": "relaxed structure and formation energy", "method": {"name": "r²SCAN", "program": "dft", "known_error": "On magnetic metals in our tests, it missed measured formation enthalpies by 0.08 eV per atom and volumes by 2% on average. Its competing phases and elements may have used any of our builds. Put on one zero, their energies agreed within 0.13 meV per atom in nine of ten, but about one magnetic run in fifty ended in another state."}, "notes": ["A learned potential took the relaxation's first steps, and DFT finished it. No distortion of lower symmetry was looked for, except any that an order of spins or orbitals brings, so the crystal may be unstable against one.", "The values with spin–orbit coupling rest on a further run, with no atom moved and the spins started along c. All the others leave it out.", "The hull is built from a list of measured and predicted phases of these elements, in the same method. Most of those were relaxed by a learned potential and then loosely by DFT, which in a few left the potential's cell as it was.", "In our tests the cohesive energies of 22 transition metals missed by 0.4 eV per atom on average, and a compound carries its elements' errors in proportion.", "The states at the Fermi level are averaged over about 0.1 eV.", "A label such as Sr1 counts that element's sites, in the structure's order.", "Our list of phases has no other structure of this formula, so none was compared.", "r²SCAN can give a metal moments that are too large, or that the real one lacks, and can choose the wrong order."], "caution": "Some of these results are doubtful; see the notes after them.", "values": {"formation_energy_eV_per_atom": -0.861, "energy_above_hull_meV_per_atom": 13, "cohesive_energy_eV_per_atom": 4.27, "band_gap_eV": 0.0, "states_at_fermi_level_per_eV_per_atom": 0.4, "unenhanced_sommerfeld_coefficient_mJ_per_K2_per_mol_of_atoms": 0.93, "density_g_per_cm3": 5.18, "volume_Å3_per_atom": 18.86, "magnetic_order": "antiferromagnetic", "kind_of_order_is_decided_in_this_method": false, "net_moment_μB_per_formula_unit": 0.0, "formation_energy_with_spin_orbit_eV_per_atom": -0.86, "band_gap_with_spin_orbit_eV": 0.0, "states_at_fermi_level_with_spin_orbit_per_eV_per_atom": 0.38, "dimensions_of_bonding": 3, "is_polar": false, "nearest_neighbours_Å": {"Mn–N": 1.72, "Pt–N": 1.99, "Sr–N": 2.5}, "neighbours": {"Sr1, Sr2, Sr3 and Sr4": "5 N at 2.50 to 2.93 Å", "Mn": "3 N (1 at 1.72, 1 at 1.73 and 1 at 1.77 Å) [MnN₃ trigonal plane]", "Pt": "2 N at 1.99 Å (180° apart)", "N1": "1 Pt at 1.99 Å and 5 Sr at 2.50 to 2.74 Å", "N2, N3 and N4": "1 Mn at 1.72 to 1.77 Å and 5 Sr at 2.60 to 2.93 Å"}, "shortest_distances_of_other_pairs_Å": {"Sr–Mn": 3.06, "Sr–Pt": 3.18, "Sr–Sr": 3.58}, "lowest_mixture_of_other_formulas": [{"formula": "Sr5MnN5", "space_group": "C2/m", "share_of_atoms": 0.579, "formation_energy_eV_per_atom": -0.842, "structure_is_by_analogy": true}, {"formula": "Sr2MnN3", "space_group": "P-1", "share_of_atoms": 0.316, "formation_energy_eV_per_atom": -0.923, "structure_is_by_analogy": true}, {"formula": "SrPt", "space_group": "P6_3/mmc", "share_of_atoms": 0.105, "formation_energy_eV_per_atom": -0.902, "structure_is_by_analogy": true}], "energy_above_that_mixture_meV_per_atom": 13}, "structure": {"cell": {"a": 18.706, "b": 5.319, "c": 7.467, "beta": 105.31}, "sites": [["Sr", "4i", 0.0948, 0, 0.4748], ["Sr", "4i", 0.1666, 0, 0.9699], ["Sr", "4i", 0.2986, 0, 0.6898], ["Sr", "4i", 0.473, 0, 0.2426], ["Mn", "4i", 0.3129, 0, 0.2908], ["Pt", "2a", 0, 0, 0], ["N", "4i", 0.0283, 0, 0.7605], ["N", "4i", 0.2251, 0, 0.3275], ["N", "4i", 0.3242, 0, 0.0701], ["N", "4i", 0.3915, 0, 0.486]], "relaxed_in": "r²SCAN", "before_relaxation": {"source": "a guess, made by putting other elements into another crystal's structure, and relaxing or resizing it with learned potentials", "space_group": "C2/m", "cell": {"a": 18.906, "b": 5.315, "c": 7.5, "beta": 105.26}, "sites": [["Sr", "4i", 0.0928, 0, 0.4773], ["Sr", "4i", 0.1649, 0, 0.9711], ["Sr", "4i", 0.2977, 0, 0.6853], ["Sr", "4i", 0.4716, 0, 0.2411], ["Mn", "4i", 0.312, 0, 0.2868], ["Pt", "2a", 0, 0, 0], ["N", "4i", 0.0304, 0, 0.7598], ["N", "4i", 0.2265, 0, 0.3298], ["N", "4i", 0.3231, 0, 0.0686], ["N", "4i", 0.3897, 0, 0.4826]]}}, "notes_on_the_results": {"notes": ["Through its 5 N, each Sr shares edges with 6 to 7 Sr and 0 to 1 Mn, and corners with 6 to 8 Sr (Sr–N–Sr 81 to 179°) and 1 to 3 Mn. Through its 3 N, Mn shares edges with 3 Sr, and corners with 9 Sr. That count leaves out Pt.", "The formation energy is relative to fcc Sr (ferromagnetic in r²SCAN, unlike the real metal; the moments lower that metal by about 8 meV per Sr atom), antiferromagnetic δ-Mn (lower in r²SCAN than its usual form), fcc Pt and N₂ molecules.", "The relaxed crystal is itself among the listed phases, one built by analogy with a form of Sr₈Mn₂FeN₈.", "The magnetic order is undecided, since the lowest states are too close to rank with confidence.", "Without a U, r²SCAN may turn an insulating nitride with moments into a metal: in our tests HSE06 opened a gap of over 0.3 eV in 12 of 40 such metals."]}, "run_times": {"relaxation_and_ground_state": ["The learned potential PET-OMat, first guess at the structure, which DFT may not use (19 atoms): 13 s on 4 vCPUs (AMD EPYC).", "r²SCAN single point (19 atoms, 36 k-points, spin-polarised): 30 s on 4 vCPUs (AMD EPYC).", "r²SCAN single point, 34 runs: from 9 s (19 atoms, 120 k-points, light settings) to 11 min (76 atoms, 96 k-points, spin-polarised) on 16 vCPUs, summing to 46 min.", "r²SCAN relaxation, 8 runs: from 33 s (19 atoms, 135 k-points, 8 steps) to 8.2 min (76 atoms, 30 k-points, spin-polarised, 11 steps) on 16 vCPUs (AMD EPYC), summing to 27 min.", "r²SCAN single point with band energies (38 atoms, 192 k-points, bands at 114 k-points, spin-polarised): 2.8 min on 16 vCPUs (AMD EPYC).", "r²SCAN single point with density of states (38 atoms, 36 k-points, 288-point k-mesh for the density of states, spin-polarised): 75 s on 16 vCPUs (AMD EPYC).", "r²SCAN+SOC single point with density of states (38 atoms, 36 k-points, 288-point k-mesh for the density of states): 4.7 min on 16 vCPUs (AMD EPYC).", "Together these used 22 vCPU-hours."]}}